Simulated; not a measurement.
{"formula": "InSe", "space_group": "R3m", "property": "relaxed structure and ground state", "method": {"name": "B3LYP", "program": "dft", "in_general": "The crystal is relaxed with density functional theory in a plane-wave PAW code, using B3LYP, a hybrid functional that was fitted to molecules, with a fifth of exact exchange, with spin. DFT starts from a learned potential's guess (PET-MAD or PET-OMat) where that lies near the starting structure, and from the starting structure too where the guess goes far. A few collinear magnetic orders are tried wherever a moment survives, and the relaxation keeps the starting symmetry unless such an order lowers it. All this is at 0 K, for perfectly ordered crystals, without zero-point energy, spin–orbit coupling, a Hubbard U or long-range dispersion forces. Here r²SCAN relaxes each crystal first and searches its magnetic orders. B3LYP then relaxes it again on a coarser k-mesh, and its energy is corrected to the usual mesh by the change that r²SCAN shows between the two. In HSE06, where we tested it, that leaves an error of about 2 meV per atom in an insulator, and up to 20 in a metal. Where both functionals give a crystal no moments and a gap of over 0.15 eV, and r²SCAN shows that the coarser mesh displaces its structure, that is corrected in the same way."}, "caution": "Some of these results are doubtful; see the notes after them.", "values": {"volume_Å3_per_atom": 48.55, "density_g_per_cm3": 3.31, "formation_energy_eV_per_atom": -0.695, "band_gap_eV": 2.09, "least_direct_gap_eV": 2.16, "magnetic_order": "none"}, "structure": {"cell": {"a": 4.139, "c": 39.268}, "sites": [["In", "3a", 0, 0, 0], ["In", "3a", 0, 0, 0.0722], ["Se", "3a", 0, 0, 0.302], ["Se", "3a", 0, 0, 0.4369]], "relaxed_in": "B3LYP", "starting_structure": "a calculated one from the Materials Project", "before_relaxation": {"space_group": "R3m", "cell": {"a": 4.047, "c": 25.826}, "sites": [["In", "3a", 0, 0, 0], ["In", "3a", 0, 0, 0.1085], ["Se", "3a", 0, 0, 0.2845], ["Se", "3a", 0, 0, 0.4906]]}}, "notes_on_the_results": {"notes": ["Relaxed InSe: space group R3m, 4 atoms in the primitive cell, 48.55 Å³ per atom, 3.31 g/cm³", "Neighbours: In1 has 3 Se at 2.69 Å and 1 In at 2.83 Å [InSe₃, with angles of 101°]. In2 has 3 Se at 2.69 Å and 1 In at 2.83 Å [InSe₃, with angles of 101°]. Se1 has 3 In at 2.69 Å. Se2 has 3 In at 2.69 Å.", "The strongest bonds, judged by their lengths, form layers.", "Formation energy: −0.695 eV per atom, from tetragonal In (space group I4/mmm) and trigonal Se (space group P3_121).", "Magnetism: no moments.", "r²SCAN had relaxed the crystal to 30.77 Å³ per atom.", "Band gap (B3LYP): 2.09 eV, indirect, from a point near k = (0.08, 0.08, 1.5) to the zone-boundary point k = (0, 0, 1.5). At their nearest, the two edges' k-points lie 0.23 Å⁻¹ apart. The least direct gap is 2.16 eV, at the zone-boundary point k = (0, 0, 1.5). On this structure r²SCAN's gap is 1.52 eV, and its least direct gap is 1.58 eV. Here k is in the reciprocal axes of the conventional cell."], "on_the_method": {"caveats": ["Its layers, chains or molecules are all but unbound in this functional, so its volume probably depends on where the relaxation stopped."]}}, "run_times": {"this_calculation": ["r²SCAN single point, 3 runs (4 atoms): from 4 s (49 k-points) to 8 s (392 k-points) on 4 vCPUs (AMD EPYC), summing to 17 s.", "r²SCAN relaxation, 2 runs (4 atoms): 6 s (100 k-points, 7 steps) and 7 s (392 k-points, 2 steps) on 4 vCPUs (AMD EPYC).", "B3LYP relaxation, 2 runs (4 atoms): 11 s (49 k-points, 2 steps) and 3.0 min (81 k-points, 21 steps) on 16 vCPUs (AMD EPYC).", "r²SCAN single point with band energies, 2 runs (4 atoms, 64 k-points): 5 s (bands at 11 k-points) and 7 s (bands at 49 k-points) on 4 vCPUs (AMD EPYC).", "B3LYP single point with band energies (4 atoms, 64 k-points, bands at 2 k-points): 15 s on 16 vCPUs (AMD EPYC).", "Together these used 58 vCPU-minutes."]}}